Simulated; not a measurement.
{"formula": "LuIr3B2", "space_group": "P6/mmm", "property": "Mössbauer parameters", "of": {"nucleus": "193Ir"}, "method": {"name": "r²SCAN", "program": "dft", "known_error": "These runs use's own PAW data, which differ from the ground state's."}, "notes": ["Spin–orbit coupling is left out, which can move the gradients at and beside Lu and Ir. In our tests it moved some heavy elements' by next to nothing, and Bi's in Bi₂Se₃ by over half."], "structure": {"cell": {"a": 5.418, "c": 3.107}, "sites": [["Lu", "1a", 0, 0, 0], ["Ir", "3g", 0.5, 0, 0.5], ["B", "2c", "1/3", "2/3", 0]], "relaxed_in": "r²SCAN", "starting_structure": "a calculated one from the Materials Project"}, "values": {"sites": {"Ir": {"isomer_shift_mm_per_s": -0.01, "quadrupole_splitting_mm_per_s": 2.8, "Vzz_1e21_V_per_m2": 17.4, "asymmetry": 0.5, "Vzz_axis": "along c"}}}, "ground_state": {"method": "r²SCAN", "program": "dft", "energy_above_hull_meV_per_atom": 14, "magnetic_order": "none"}, "notes_on_the_results": {"notes": ["The parameters are for atoms at rest. Velocities are for the γ ray of 73 keV. The splitting has the sign of eQVzz, for the ground level's tabulated quadrupole moment Q of +751 mb (Stone, IAEA, INDC(NDS)-0833, 2021).", "By Löwdin's projections in the DFT code, Ir's d orbitals hold 7.86 electrons, and dxy + dx²−y² − (dxz + dyz)/2 − dz² is +0.07, with z along the axis of Vzz. These counts move charge from anions to cations, so they compare only between sites with like neighbours, and to about 0.03 electron. A positive imbalance makes Vzz more positive, but uneven p orbitals, which aren't counted, often outweigh it.", "The isomer shift is against Ir metal, from the density at the nucleus by a straight line that is fitted to the measured shifts of 7 sites. So few sites make the known error itself unsure, and five of them are complex ions, which we calculated in salts of our own choice."]}, "run_times": {"this_property": ["r²SCAN single point with electric field gradients (6 atoms, 5,850 k-points): 72 s on 4 vCPUs (Intel Xeon).", "r²SCAN single point with electric field gradients on a coarser k-mesh as a check (6 atoms, 2,880 k-points): 21 s on 4 vCPUs (Intel Xeon).", "r²SCAN single point (6 atoms, 1,296 k-points): 11 s on 4 vCPUs (AMD EPYC).", "Together these used 6.9 vCPU-minutes."]}}